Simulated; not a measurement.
{"formula": "GdVO2(SeO3)2", "space_group": "P2_1/m", "property": "Mössbauer parameters", "of": {"nucleus": "155Gd"}, "method": {"name": "r²SCAN", "program": "dft", "known_error": "In our tests its isomer shifts missed 17 measured ones by 0.02 mm/s on average, of a range of 0.7."}, "notes": ["The parameters are for atoms at rest. Velocities are for the γ ray of 86.5 keV. The coupling is eQVzz, for the ground level's tabulated quadrupole moment Q of +1270 mb (Stone, IAEA, INDC(NDS)-0833, 2021). A site's number counts its element's sites in the structure's order.", "The isomer shift is against a source in SmPd₃, from the density at the nucleus by a straight line that is fitted to the measured shifts of 17 sites. Thirteen of those sites are in closely related silicides, and none is in an oxide. In our tests on three metals, Vzz was 0.4 to 1.6 times the measured one.", "Spin–orbit coupling is left out, which can move the gradients at and beside Gd. In our tests it moved some heavy elements' by next to nothing, and Bi's in Bi₂Se₃ by over half.", "The gradients are those of the magnetic state, whose order, uneven filling of the orbitals or slight distortion can give a site a gradient or an asymmetry that the structure's symmetry forbids.", "The remaining notes are on the crystal's structure and ground state.", "The gap in r²SCAN is typically 20 to 30% too narrow, by our tests.", "r²SCAN can choose the wrong magnetic order, or give one to a crystal that really has none."], "caution": "The crystal's structure or ground state is in some doubt; see the notes after the results.", "structure": {"cell": {"a": 6.742, "b": 6.965, "c": 13.589, "beta": 90.87}, "sites": [["Gd", "2e", 0.0782, 0.25, 0.0671], ["Gd", "2e", 0.6291, 0.25, 0.8624], ["V", "4f", 0.3785, 0.0089, 0.6182], ["Se", "2e", 0.0347, 0.25, 0.3485], ["Se", "2e", 0.1108, 0.25, 0.8393], ["Se", "2e", 0.55, 0.25, 0.1338], ["Se", "2e", 0.795, 0.25, 0.5929], ["O", "2e", 0.3087, 0.25, 0.5776], ["O", "2e", 0.3078, 0.25, 0.9178], ["O", "2e", 0.5761, 0.25, 0.3853], ["O", "2e", 0.7118, 0.25, 0.0384], ["O", "2e", 0.7955, 0.25, 0.7159], ["O", "2e", 0.9835, 0.25, 0.2281], ["O", "4f", 0.0245, 0.577, 0.1003], ["O", "4f", 0.0988, 0.5543, 0.6106], ["O", "4f", 0.3587, 0.5552, 0.4338], ["O", "4f", 0.3825, 0.0743, 0.1029], ["O", "4f", 0.4202, 0.0576, 0.733]], "relaxed_in": "r²SCAN", "starting_structure": "a measured one from the Crystallography Open Database"}, "values": {"sites": {"Gd1": {"isomer_shift_mm_per_s": 0.6, "quadrupole_coupling_mm_per_s": 2.46, "Vzz_1e21_V_per_m2": 5.6, "asymmetry": 0.18, "Vzz_axis": "at 34° to its shortest bond (to O)"}, "Gd2": {"isomer_shift_mm_per_s": 0.59, "quadrupole_coupling_mm_per_s": 6.5, "Vzz_1e21_V_per_m2": 14.8, "asymmetry": 0.41, "Vzz_axis": "at 56° to its shortest bond (to O)"}}, "mean_isomer_shift_mm_per_s": 0.59}, "ground_state": {"method": "r²SCAN", "program": "dft", "energy_above_hull_meV_per_atom": 0, "magnetic_order": "ferromagnetic", "kind_of_order_is_decided_in_this_method": false}, "notes_on_the_results": {"notes": ["No hyperfine field is given, since in our tests at Eu and Gd its contact part was 3 to 8 times the whole measured field.", "The remaining notes are on the crystal's structure and ground state.", "The magnetic order is undecided, since the lowest states are too close to rank with confidence."]}, "run_times": {"this_property": ["r²SCAN single point with electric field gradients (48 atoms, 64 k-points, spin-polarised): 3.1 min on 16 vCPUs (Intel Xeon)."]}}